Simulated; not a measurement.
{"material": "amorphous SiO₂/largely crystalline HfO₂ with an oxide layer of 75% Ca and 25% Na", "family": "dipole layers between amorphous silica and largely crystalline hafnia", "design": {"dopant": "Ca", "codopant": "Na", "share": 25}, "added_cations_1e14_per_cm2": {"Ca": 5.44, "Na": 1.81}, "method": "Learned potentials made this structure. NEP89 quenched the two films, and PET-MAD relaxed them, and then, with every mass set to 25 u, melted the middle of the stack at 5000 K, held it at 3200 K for 4.5 ps, cooled it to 1400 K in 9 ps and then to 100 K, and relaxed it. r²SCAN at 500 eV (PAW, Γ point, dipole correction) then relaxed it for up to 12 steps, towards 0.12 eV/Å. Atoms tagged 0 stayed where the potentials put them, and those tagged 2 moved as one body. The undoped stacks' and crystalline oxides' values were calculated beforehand in the DFT code, with the same PAW files. A threshold shift is the vacuum step of a blank, which is the same stack with a layer of HfO₂, less this stack's.", "check_against_measurements": "This method missed its check: for six elements, differences between mean shifts were 0.32 V off, where 0.25 was allowed and predicting no change gives 0.44. That supports a large change's direction, and not its size. The other quantities are unchecked. No measured shift was compared for Ca. No measured shift was compared for Na.", "limits": "There is no silicon channel, gate metal or fixed charge, and the layer was put at the interface by hand. The potentials have no explicit long-range electrostatics. PET-MAD's energies favour large dipoles more than r²SCAN's do, so it probably exaggerates differences between layers. The slab's free faces can set its gap. The melt's height is fixed by an assumed volume for each oxide, which the added thickness mostly repeats.", "note": "This is one small glass. Its step scatters from glass to glass by 0.6 to 1.2 V, depending on the layer, so only the mean of many is a prediction. A state's shares are as the DFT code divides it among the atoms, and another division would give other shares.", "zero_of_the_shifts": "The blank only adds HfO₂ to HfO₂, which should shift nothing, yet its vacuum step lies 0.26 ± 0.05 V from that of the stack with no layer, for an unknown cause. So the zero of these shifts is unsure by about that much, and those from the blank were mostly more negative than the measured ones.", "threshold_shift_of_all_cells_V": {"mean": -1.138, "standard_error": 0.086, "cells": 128, "mean_from_the_stack_with_no_layer": -0.874}, "r2SCAN": {"vacuum_step_hafnia_less_silica_eV": -0.853, "slab_gap_eV": 4.206, "highest_filled_state_shares": {"O": 0.95, "Si": 0.01, "Hf": 0.01, "Ca": 0.02, "Na": 0.01}, "lowest_empty_state_shares": {"O": 0.4, "Si": 0.0, "Hf": 0.6, "Ca": 0.0, "Na": 0.0}, "threshold_shift_V": -0.765, "largest_force_left_eV_per_angstrom": 0.11, "dopants": {"Ca": {"effective_coordination_number": 4.58, "oxygen_bond_angstrom": 2.321, "share_of_its_oxygens_on_Si": 0.56, "share_of_its_oxygens_on_Hf": 0.52}, "Na": {"effective_coordination_number": 3.25, "oxygen_bond_angstrom": 2.323, "share_of_its_oxygens_on_Si": 0.62, "share_of_its_oxygens_on_Hf": 0.62}}, "Si_O_Si_bridges": 44, "oxygens_on_one_Si": 9, "O_O_bonds": 0}, "structure_from_the_learned_potentials": {"cell_angstrom": [10.5, 10.5, 28.0], "elements": "O O O O Si O Si O O O O O Si O O Si Si Si O Si Si O O O Si O Si O O Si O O O Si O O O O O Si Si O O Si O O O O O Si Si O O O O O O Si Si O Si O O O Si Si O O Si O O Si O O Hf Hf O O O O O O O O O Hf Hf O Hf O Hf Hf Hf Hf O O Hf O Hf O O O O O O O O Hf Hf O Hf Hf Hf O O O Hf O O O O O O Hf O Hf O O O O O O Hf Hf O O O Hf O O O O Hf Hf Ca Ca O Ca Ca Na O Na O O Ca Ca O O O", "tags": "101100001101111010111001000011101101111100010001011101000000111001010010112112121122211212111222212212111212222211222221211211111212212111122212111111111111111", "positions_angstrom": [[4.582, 7.66, 10.302], [8.443, 6.073, 7.575], [6.657, 5.609, 11.556], [5.3, 9.971, 11.552], [9.724, 2.888, 8.056], [2.887, 0.908, 7.76], [4.263, 3.494, 6.728], [10.034, 6.24, 5.565], [0.73, 9.101, 9.912], [1.539, 10.422, 11.787], [4.219, 4.968, 6.061], [8.901, 6.258, 10.304], [3.57, 1.78, 8.987], [4.904, 5.114, 9.729], [8.734, 6.192, 12.992], [7.697, 0.242, 5.586], [1.728, 1.548, 11.586], [8.454, 5.959, 5.941], [7.341, 1.23, 10.721], [3.7, 7.624, 14.348], [6.171, 4.514, 10.492], [3.634, 6.554, 7.923], [2.22, 6.694, 5.759], [8.487, 2.715, 12.162], [1.938, 1.7, 6.674], [7.77, 4.581, 5.351], [6.352, 8.117, 5.845], [4.83, 7.526, 5.701], [7.387, 4.356, 9.381], [6.062, 0.364, 10.378], [5.876, 3.236, 11.435], [3.028, 2.708, 5.972], [8.913, 8.833, 8.76], [8.655, 5.313, 8.981], [8.655, 2.882, 6.868], [9.257, 1.989, 9.323], [4.534, 7.913, 12.841], [4.311, 6.263, 14.892], [2.547, 1.956, 10.222], [9.021, 1.662, 10.93], [7.491, 9.409, 8.229], [9.236, 10.458, 5.142], [0.541, 7.594, 7.66], [0.15, 9.612, 11.398], [6.641, 9.567, 5.113], [3.904, 3.24, 8.32], [10.012, 4.357, 8.691], [6.553, 9.643, 9.469], [6.643, 8.289, 7.428], [3.856, 6.335, 9.542], [6.837, 2.724, 12.702], [2.162, 7.507, 13.855], [7.672, 0.173, 7.22], [0.031, 8.312, 12.266], [0.144, 10.117, 7.427], [0.609, 8.67, 5.258], [5.844, 3.1, 6.557], [0.024, 8.908, 8.508], [0.727, 7.261, 6.059], [7.322, 1.73, 5.034], [7.943, 6.582, 11.672], [2.522, 2.009, 12.884], [2.481, 6.067, 10.354], [1.306, 0.767, 5.502], [0.179, 10.134, 5.797], [5.452, 8.32, 11.563], [0.671, 2.4, 7.475], [7.069, 7.997, 11.68], [3.73, 6.478, 6.326], [7.495, 7.1, 5.299], [4.932, 1.144, 9.53], [7.357, 3.101, 5.94], [7.62, 8.726, 18.505], [2.755, 0.175, 17.324], [7.569, 7.2, 22.538], [1.353, 3.758, 18.948], [8.121, 0.571, 17.657], [8.717, 1.95, 22.966], [0.43, 4.399, 13.338], [9.043, 3.701, 21.153], [7.508, 5.731, 18.284], [0.139, 0.241, 17.187], [3.467, 5.446, 22.964], [1.069, 3.697, 20.96], [1.03, 8.949, 22.919], [1.384, 0.17, 18.822], [9.113, 4.114, 14.066], [8.718, 8.948, 22.966], [6.367, 3.866, 18.763], [6.318, 3.702, 20.954], [3.779, 8.912, 17.344], [4.069, 1.808, 17.369], [9.274, 9.164, 17.368], [7.569, 3.7, 22.54], [3.473, 8.953, 22.963], [6.276, 8.951, 22.908], [4.909, 8.952, 21.433], [10.468, 1.943, 19.232], [10.16, 8.95, 21.444], [3.472, 1.95, 22.962], [5.186, 7.401, 17.267], [3.788, 3.7, 21.145], [2.47, 8.906, 19.079], [0.319, 3.746, 17.205], [3.955, 9.017, 15.193], [3.793, 7.201, 21.153], [9.59, 2.446, 15.209], [4.908, 1.952, 21.433], [7.572, 0.199, 22.54], [1.028, 1.952, 22.921], [10.16, 1.951, 21.445], [2.322, 3.699, 22.543], [6.498, 0.045, 18.771], [9.08, 5.399, 15.553], [9.041, 7.203, 21.148], [6.272, 5.451, 22.91], [2.322, 7.2, 22.544], [6.319, 7.199, 20.952], [1.071, 7.203, 20.959], [5.201, 5.463, 19.355], [3.792, 0.203, 21.146], [2.362, 5.423, 18.715], [5.089, 3.643, 17.31], [2.327, 0.2, 22.545], [9.405, 0.114, 11.405], [6.279, 7.227, 18.844], [3.454, 2.193, 15.575], [2.606, 2.203, 18.763], [5.572, 1.916, 19.217], [1.024, 5.454, 22.912], [8.187, 3.38, 17.904], [8.714, 5.453, 22.963], [4.906, 5.45, 21.435], [1.304, 7.24, 18.723], [6.276, 1.953, 22.907], [2.417, 7.458, 17.036], [10.35, 5.365, 19.333], [9.301, 5.284, 17.538], [5.144, 9.019, 19.303], [9.045, 0.2, 21.154], [1.071, 0.199, 20.964], [6.32, 0.199, 20.954], [9.528, 2.002, 17.253], [10.156, 5.453, 21.439], [4.262, 0.726, 14.02], [2.334, 7.897, 11.721], [0.266, 2.248, 11.324], [0.831, 4.575, 11.155], [3.877, 5.608, 16.968], [8.226, 0.192, 14.228], [6.32, 1.394, 13.398], [6.43, 5.908, 14.479], [9.07, 8.939, 15.467], [7.093, 3.891, 13.8], [1.519, 2.865, 14.696], [10.342, 7.369, 14.382], [5.305, 0.157, 17.192], [10.145, 7.186, 17.428], [10.454, 9.061, 19.237]]}, "structure_after_r2SCAN": {"cell_angstrom": [10.5, 10.5, 28.0], "elements": "O O O O Si O Si O O O O O Si O O Si Si Si O Si Si O O O Si O Si O O Si O O O Si O O O O O Si Si O O Si O O O O O Si Si O O O O O O Si Si O Si O O O Si Si O O Si O O Si O O Hf Hf O O O O O O O O O Hf Hf O Hf O Hf Hf Hf Hf O O Hf O Hf O O O O O O O O Hf Hf O Hf Hf Hf O O O Hf O O O O O O Hf O Hf O O O O O O Hf Hf O O O Hf O O O O Hf Hf Ca Ca O Ca Ca Na O Na O O Ca Ca O O O", "tags": "101100001101111010111001000011101101111100010001011101000000111001010010112112121122211212111222212212111212222211222221211211111212212111122212111111111111111", "positions_angstrom": [[4.7, 7.764, 10.155], [8.443, 6.073, 7.575], [6.74, 5.766, 11.524], [5.344, 10.085, 11.532], [9.724, 2.888, 8.056], [2.887, 0.908, 7.76], [4.263, 3.494, 6.728], [10.034, 6.24, 5.565], [0.822, 9.17, 9.846], [1.606, 10.513, 11.765], [4.219, 4.968, 6.061], [8.955, 6.356, 10.23], [3.567, 1.795, 8.983], [4.978, 5.157, 9.734], [8.786, 6.422, 12.932], [7.697, 0.242, 5.586], [1.748, 1.636, 11.587], [8.454, 5.959, 5.941], [7.38, 1.318, 10.724], [3.937, 7.897, 14.254], [6.246, 4.6, 10.538], [3.634, 6.554, 7.923], [2.22, 6.694, 5.759], [8.609, 2.817, 12.086], [1.938, 1.7, 6.674], [7.77, 4.581, 5.351], [6.352, 8.117, 5.845], [4.83, 7.526, 5.701], [7.439, 4.384, 9.418], [6.108, 0.47, 10.368], [5.988, 3.383, 11.559], [3.028, 2.708, 5.972], [8.912, 8.829, 8.764], [8.68, 5.341, 8.984], [8.655, 2.882, 6.868], [9.264, 1.981, 9.288], [4.619, 7.937, 12.66], [4.487, 6.476, 14.734], [2.54, 2.062, 10.194], [9.078, 1.698, 10.908], [7.491, 9.409, 8.229], [9.236, 10.458, 5.142], [0.541, 7.594, 7.66], [0.241, 9.691, 11.328], [6.641, 9.567, 5.113], [3.904, 3.24, 8.32], [10.012, 4.357, 8.691], [6.548, 9.74, 9.438], [6.643, 8.289, 7.428], [3.966, 6.407, 9.517], [7.045, 2.872, 12.766], [2.362, 7.909, 13.902], [7.672, 0.173, 7.22], [0.157, 8.359, 12.144], [0.144, 10.117, 7.427], [0.609, 8.67, 5.258], [5.844, 3.1, 6.557], [0.024, 8.908, 8.508], [0.727, 7.261, 6.059], [7.322, 1.73, 5.034], [8.03, 6.754, 11.581], [2.574, 2.189, 12.826], [2.601, 6.147, 10.322], [1.306, 0.767, 5.502], [0.179, 10.134, 5.797], [5.533, 8.44, 11.433], [0.671, 2.4, 7.475], [7.156, 8.151, 11.537], [3.73, 6.478, 6.326], [7.495, 7.1, 5.299], [4.945, 1.229, 9.547], [7.357, 3.101, 5.94], [8.492, 9.313, 18.301], [3.638, 0.693, 16.92], [8.499, 7.759, 22.176], [2.225, 4.274, 18.586], [8.935, 1.118, 17.318], [9.646, 2.51, 22.604], [0.694, 4.731, 12.847], [9.973, 4.261, 20.791], [8.372, 6.279, 17.927], [0.98, 0.759, 16.855], [4.396, 6.006, 22.602], [1.999, 4.257, 20.598], [1.96, 9.509, 22.557], [2.277, 0.727, 18.449], [9.488, 4.458, 13.803], [9.648, 9.508, 22.604], [7.255, 4.404, 18.416], [7.247, 4.262, 20.592], [4.619, 9.414, 17.044], [4.912, 2.383, 16.924], [10.091, 9.708, 17.112], [8.499, 4.26, 22.178], [4.402, 9.513, 22.601], [7.206, 9.511, 22.546], [5.838, 9.512, 21.071], [11.382, 2.489, 18.887], [11.09, 9.51, 21.082], [4.401, 2.51, 22.6], [6.089, 7.947, 16.86], [4.718, 4.26, 20.783], [3.334, 9.465, 18.73], [1.192, 4.273, 16.831], [4.487, 9.322, 14.891], [4.722, 7.76, 20.791], [10.245, 2.963, 14.968], [5.838, 2.512, 21.071], [8.502, 0.758, 22.178], [1.957, 2.511, 22.559], [11.09, 2.511, 21.083], [3.252, 4.258, 22.181], [7.318, 0.611, 18.417], [9.811, 5.762, 15.263], [9.971, 7.763, 20.786], [7.202, 6.01, 22.548], [3.252, 7.76, 22.182], [7.248, 7.758, 20.59], [2.001, 7.762, 20.597], [6.082, 6.021, 18.977], [4.722, 0.762, 20.784], [3.218, 5.95, 18.479], [6.011, 4.16, 16.927], [3.256, 0.759, 22.183], [9.462, 0.135, 11.288], [7.166, 7.78, 18.468], [4.043, 2.829, 15.272], [3.507, 2.742, 18.373], [6.433, 2.465, 18.866], [1.954, 6.014, 22.55], [9.091, 3.916, 17.674], [9.644, 6.012, 22.601], [5.835, 6.009, 21.073], [2.124, 7.77, 18.401], [7.206, 2.512, 22.545], [3.284, 7.93, 16.789], [11.233, 5.921, 18.972], [10.154, 5.795, 17.21], [5.993, 9.568, 18.918], [9.974, 0.76, 20.792], [2.0, 0.759, 20.602], [7.249, 0.759, 20.591], [10.362, 2.518, 16.925], [11.086, 6.013, 21.077], [4.339, 0.994, 13.865], [2.397, 7.918, 11.708], [0.293, 2.277, 11.254], [1.106, 4.506, 10.729], [4.746, 6.098, 16.856], [7.78, 0.363, 14.885], [6.465, 1.575, 13.463], [6.518, 6.02, 14.04], [9.497, 9.403, 15.335], [7.448, 4.038, 13.82], [2.12, 3.715, 14.426], [10.561, 7.748, 14.291], [6.181, 0.704, 16.759], [10.974, 7.718, 17.049], [11.347, 9.586, 18.911]]}, "run_times": ["melt and quench of 2 cells with the learned potential PET-MAD, 64 runs (159 atoms): 2,047 to 5,089 s each on 4 vCPUs (AMD EPYC, Intel Xeon).", "r²SCAN relaxation, 128 runs (159 atoms): 94 to 1,174 s each on 16 vCPUs (AMD EPYC, Intel Xeon).", "HSE06 single point, 4 runs (159 atoms): 416 to 817 s each on 16 vCPUs (AMD EPYC, Intel Xeon)."]}